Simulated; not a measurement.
{"formula": "Nb2Co2Au", "space_group": "P4/mbm", "property": "Bader charges", "method": {"name": "r²SCAN, with Bader's analysis of the density", "program": "our DFT code", "known_error": "In our tests on over 100 crystals, our DFT code's and VASP's mean charges of an element differed by 0.01 e in the median, and by about 0.3 e at most, in perchlorates, where our DFT code's match a calculation with all the electrons."}, "notes": ["A Bader charge is not an oxidation state: in a salt it's usually smaller, and in an alloy it also counts how the atoms share the space.", "Our own script averages the atoms' charges, and gives any maximum of the density on a bond between two like atoms of a non-metal or metalloid to those atoms.", "Electrons between the atoms, as in an electride, count as an atom's unless the density has a maximum there.", "The values leave out spin–orbit coupling.", "The remaining notes are on the crystal's structure and ground state.", "r²SCAN puts the magnetic metals Cr, Fe and Co too low in energy beside many of their compounds, so one that has been made can seem unstable, most of all where that element is among its competing phases.", "r²SCAN can give a metal moments that are too large, or that the real one lacks, and can choose the wrong order."], "structure": {"cell": {"a": 6.973, "c": 3.033}, "sites": [["Nb", "4g", 0.1679, 0.6679, 0], ["Co", "4h", 0.3693, 0.8693, 0.5], ["Au", "2b", 0, 0, 0.5]], "relaxed_in": "r²SCAN", "starting_structure": "a calculated one from the Open Quantum Materials Database"}, "values": {"mean_charges_e": {"Nb": 1.19, "Co": -0.72, "Au": -0.93}, "mean_basin_volumes_Å3": {"Nb": 13.4, "Co": 13.3, "Au": 20.2}}, "ground_state": {"method": "r²SCAN", "program": "our DFT code", "energy_above_hull_meV_per_atom": 12, "magnetic_order": "antiferromagnetic"}, "run_times": {"this_property": ["Our DFT code, r²SCAN single point with Bader charges (10 atoms, 550 k-points, spin-polarised): 43 s on 16 vCPUs (AMD EPYC)."]}}